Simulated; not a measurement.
{"material": "ZrO2 with Mg on 3.12% of the cation sites and W on 3.12% of the cation sites, stress-free", "series": ["Fluorite oxides with 1 Mg on cation sites and 1 W on cation sites, in a cell of 32 formula units, stress-free: the host changes", "ZrO2 with 1 X on cation sites and 1 W on cation sites, in a cell of 32 formula units, stress-free: the element X changes", "ZrO2 with n Mg on cation sites and n W on cation sites, in a cell of 32 formula units, stress-free: the number n changes"], "method": "Plane-wave PAW DFT in our DFT code, with static nuclei, in a neutral periodic cell of 32 formula units, Zr30MgWO64. Structures were searched with the learned potential PET-MAD, which also proposed the steps, and relaxed on r²SCAN+rVV10's forces at the k-point (¼, ¼, ¼). Values in r²SCAN, PBEsol and LDA are each relaxed again in that functional, on its own lattice, and HSE06's are single points on the r²SCAN+rVV10 structures. Energies, gaps and charges are taken on four k-points that include Γ, after a search for lower electronic states, which also tries spin in the main method, and in the others if the gap is narrow. A gap is between the last filled and the first empty level there, a defect's included. The smooth cutoff is centred at 570 eV, or 510 eV in HSE06. The cell's edges are free and its angles held. The polar phase's long axis is a, its polar and spacer layers alternate along b, and its polar axis is c. Space groups are those of the pure oxides. The starting state was tested for a plateau by relaxing its atoms further, towards 0.001 eV/Å, and then its cell if they moved, and any fall of over 0.5 meV per formula unit was kept. The reversed states and any minimum on a route weren't tested so. The cations are in one fixed quasi-random arrangement. Coordinations are Hoppe's effective ones, with their weighted bond lengths. The dopants' and vacancies' sites aren't searched again in the reversed state, so it can differ in energy. Uniform reversal is a climbing elastic band on which the rows of anions along c are held in step, as is the ions' net shift along a and b. The atoms are otherwise free. A barrier is its top over the starting state. That top wasn't tested for a second unstable direction, so a lower way may lie beside it. The polarisation is half the charge that a reversal moves along c, by Berry phases. Those phases, and the images' and the reversed state's energies, are at (¼, ¼, ¼). The steepest slope is the field along c at which the band's own path would run downhill throughout. Nothing is relaxed in a field, so it only estimates the intrinsic coercive field. Real films switch by nuclei and moving walls, at lower fields. The free path holds no atoms, and its barrier depends on the cell's size. It was searched with PET-MAD, on which its way between the saddles rests. The other methods have only the saddle that is highest in the main one.", "known_errors": ["The checks against measurements give mean differences, for r²SCAN+rVV10 unless another method is named. Our marks were set beforehand. A value's is in brackets, and changes between compositions or stresses have to be within 50% of their size, with 80% going the right way.", "The polarisation by the tetragonal route, against spontaneous ones inferred from Y-doped HfO2 films: 12% off on 3 values (mark 20%). This met our marks.", "That polarisation, against √3 times the remanent one of (111) HfO2 films with Ce, Y or Zr: 2.1 times as large on 5 values (mark 20%); the changes are 46% off; 2 of 2 go the right way. This missed our marks. A remanent value counts only the part of a film that is polar and switches.", "The steepest slope of a uniform reversal's energy against its polarisation, on the route where it's least, against the coercive fields along c of (111) HfO2 films with Ce, Y or Zr: 7.7 times as large on 5 values (mark 50%). This missed our marks. Films switch by nuclei and moving walls.", "Barriers have no measured values. Other dopants weren't checked, nor the effects of vacancies or strain.", "VASP's r²SCAN+rVV10 differs by 4% on 22 barriers (of 74 meV per formula unit on average).", "In undoped crystals, on 24 barriers (of 106 meV per formula unit on average), the differences from the RPA are 5% for r²SCAN+rVV10, 7% for r²SCAN, 5% for PBEsol, 9% for LDA and 12% for HSE06.", "The free path is searched twice, the second time harder, and the lower sound one is kept. ", "Our DFT code warns that the Berry phases' mesh is coarse, but 2×2×4 k-points changed 15 polarisations by 0.3% at most.", "Another quasi-random arrangement of the dopants changed 48 uniform barriers by 11% on average, and 37 meV per formula unit at most."], "doubts": ["Some of these results are doubtful; see the notes after them."], "starting_state": {"r²SCAN+rVV10": {"a_b_c_A": [5.265, 5.051, 5.076], "volume_per_cation_site_A3": 33.75, "by_element": {"Mg": {"coordination": 6.3, "bond_A": 2.165, "bader_charge_e": 1.78}, "Zr": {"coordination": 6.7, "bond_A": 2.142, "bader_charge_e": 2.69}, "W": {"coordination": 6.3, "bond_A": 1.969, "bader_charge_e": 3.14}, "O": {"coordination": 3.3, "bond_A": 2.132, "bader_charge_e": -1.34}}, "mean_anion_shifts_from_fluorite_A": {"tetragonal_along_a": 0.359, "polar_along_c": 0.281, "antipolar_along_c": 0.28}}, "gap_eV": {"r²SCAN+rVV10": 2.85, "HSE06": 3.88}}, "uniform_reversal": {"by the tetragonal structure": {"motion": "The threefold oxygens go back through their fluorite sites, and the same layers end polar.", "barrier_meV_per_formula_unit": {"r²SCAN+rVV10": 36.0, "r²SCAN": 32.9, "PBEsol": 35.8, "LDA": 34.2, "HSE06": 33.9}, "polarisation_uC_per_cm2": {"r²SCAN+rVV10": 52.9, "r²SCAN": 50.2, "PBEsol": 53.6, "LDA": 55.9}, "steepest_slope_as_a_field_there_and_back_MV_per_cm": {"r²SCAN+rVV10": [9.2, 9.6], "r²SCAN": [7.8, 7.7], "PBEsol": [9.8, 9.5], "LDA": [9.3, 9.7]}, "reversed_state's_energy_meV_per_formula_unit": {"r²SCAN+rVV10": -1.3, "r²SCAN": -1.5, "PBEsol": -1.1, "LDA": -0.6}, "r²SCAN+rVV10": {"band": "It began as a straight one by the undistorted tetragonal structure, since a band by way of the relaxed tetragonal minimum was higher.", "anions'_mean_travel_against_the_cations_A": 0.564, "effective_charge_of_an_anion_over_that_travel_e": -1.98, "images": {"charge_switched_uC_per_cm2": [0.0, 7.4, 14.5, 21.8, 29.3, 41.9, 54.0, 65.4, 75.0, 83.6, 91.2, 98.3, 105.8], "energy_meV_per_formula_unit": [0.0, 5.8, 18.9, 30.5, 34.2, 28.6, 26.9, 32.0, 36.1, 31.2, 18.2, 4.7, -1.3], "largest_force_left_eV_per_A": 0.04}}, "top": {"r²SCAN+rVV10": {"a_b_c_A": [5.245, 5.082, 5.082], "volume_per_cation_site_A3": 33.87, "by_element": {"Mg": {"coordination": 6.0, "bond_A": 2.162, "bader_charge_e": 1.78}, "Zr": {"coordination": 6.3, "bond_A": 2.133, "bader_charge_e": 2.69}, "W": {"coordination": 4.9, "bond_A": 1.899, "bader_charge_e": 3.12}, "O": {"coordination": 3.1, "bond_A": 2.122, "bader_charge_e": -1.34}}, "mean_anion_shifts_from_fluorite_A": {"tetragonal_along_a": 0.311, "polar_along_c": -0.111, "antipolar_along_c": -0.087}}, "gap_eV": {"r²SCAN+rVV10": 3.14, "HSE06": 4.18}}}, "with the layers changing roles": {"motion": "The spacer layers turn polar as the polar ones turn into spacers. Halfway is the Pbcn structure, or the tetragonal one where the antipolar shift vanishes.", "barrier_meV_per_formula_unit": {"r²SCAN+rVV10": 85.6, "r²SCAN": 55.4, "PBEsol": 85.8, "HSE06": 36.9}, "HSE06_along_the_band": {"about": "The r²SCAN+rVV10 top is image 6, where the start is 0. HSE06 was run on each inner image whose r²SCAN+rVV10 energy over the start is positive and exceeds 80% of HSE06's at that top, and its highest counts as its top. Its own path wasn't relaxed.", "energy_by_image_meV_per_formula_unit": {"2": 19.3, "3": 34.3, "4": 36.8, "5": 27.2, "6": 20.6, "7": 27.5, "8": 36.9, "9": 33.5, "10": 16.6}}, "another_way": "In r²SCAN+rVV10 this band keeps an antipolar shift halfway, as the Pbcn structure does. A second band to the same state, begun by the tetragonal structure, has a barrier of 34.3 meV per formula unit. So this route's other values aren't for the lowest way to that state.", "polarisation_uC_per_cm2": {"r²SCAN+rVV10": 52.7, "r²SCAN": 49.9, "PBEsol": 53.4, "LDA": 55.8}, "steepest_slope_as_a_field_there_and_back_MV_per_cm": {"r²SCAN+rVV10": [12.3, 12.4], "r²SCAN": [9.2, 9.6], "PBEsol": [12.0, 12.3]}, "reversed_state's_energy_meV_per_formula_unit": {"r²SCAN+rVV10": -1.5, "r²SCAN": -1.6, "PBEsol": -1.1, "LDA": -1.0}, "no_field": "In LDA the band takes another way, or is too irregular for one.", "antipolar_shift_near_halfway_A": {"r²SCAN+rVV10": 0.34, "r²SCAN": 0.38, "PBEsol": 0.36, "LDA": 0.02}, "r²SCAN+rVV10": {"anions'_mean_travel_against_the_cations_A": 0.561, "effective_charge_of_an_anion_over_that_travel_e": -1.98, "images": {"charge_switched_uC_per_cm2": [0.0, 10.7, 22.8, 34.2, 44.1, 52.8, 53.1, 53.8, 61.8, 71.0, 82.7, 95.2, 105.3], "energy_meV_per_formula_unit": [0.0, 10.8, 36.6, 65.1, 81.7, 85.2, 85.7, 85.2, 81.3, 63.6, 33.7, 8.2, -1.5], "largest_force_left_eV_per_A": 0.04}}, "top": {"r²SCAN+rVV10": {"a_b_c_A": [5.667, 4.982, 5.195], "volume_per_cation_site_A3": 36.67, "by_element": {"Mg": {"coordination": 5.9, "bond_A": 2.112, "bader_charge_e": 1.77}, "Zr": {"coordination": 5.7, "bond_A": 2.092, "bader_charge_e": 2.7}, "W": {"coordination": 5.6, "bond_A": 1.91, "bader_charge_e": 3.17}, "O": {"coordination": 2.8, "bond_A": 2.081, "bader_charge_e": -1.34}}, "mean_anion_shifts_from_fluorite_A": {"tetragonal_along_a": 0.559, "polar_along_c": -0.001, "antipolar_along_c": 0.362}}, "gap_eV": {"r²SCAN+rVV10": 3.48, "HSE06": 4.52}}}, "across the cation planes": {"motion": "The threefold oxygens go on through a plane of cations, by the Pbcm structure. That moves charge the opposite way to the other two routes.", "barrier_meV_per_formula_unit": {"r²SCAN+rVV10": 128.3, "r²SCAN": 141.0, "PBEsol": 133.5, "LDA": 129.8, "HSE06": 161.3}, "polarisation_uC_per_cm2": {"r²SCAN+rVV10": 67.9, "r²SCAN": 69.9, "PBEsol": 67.7, "LDA": 67.2}, "steepest_slope_as_a_field_there_and_back_MV_per_cm": {"r²SCAN+rVV10": [13.8, 13.8], "r²SCAN": [14.7, 14.7], "PBEsol": [14.6, 14.6], "LDA": [14.5, 14.5]}, "reversed_state's_energy_meV_per_formula_unit": {"r²SCAN+rVV10": -1.3, "r²SCAN": -1.5, "PBEsol": -0.9, "LDA": -0.9}, "r²SCAN+rVV10": {"anions'_mean_travel_against_the_cations_A": 0.708, "effective_charge_of_an_anion_over_that_travel_e": -2.02, "images": {"charge_switched_uC_per_cm2": [0.0, 8.7, 19.6, 33.7, 49.9, 67.5, 85.9, 102.4, 116.4, 127.4, 135.7], "energy_meV_per_formula_unit": [0.0, 7.8, 32.9, 73.7, 112.5, 128.3, 111.1, 71.2, 30.9, 5.9, -1.3], "largest_force_left_eV_per_A": 0.04}}, "top": {"r²SCAN+rVV10": {"a_b_c_A": [5.285, 4.996, 4.987], "volume_per_cation_site_A3": 32.92, "by_element": {"Mg": {"coordination": 5.7, "bond_A": 2.127, "bader_charge_e": 1.77}, "Zr": {"coordination": 6.1, "bond_A": 2.128, "bader_charge_e": 2.67}, "W": {"coordination": 5.7, "bond_A": 1.928, "bader_charge_e": 3.12}, "O": {"coordination": 3.0, "bond_A": 2.104, "bader_charge_e": -1.33}}, "mean_anion_shifts_from_fluorite_A": {"tetragonal_along_a": 0.369, "polar_along_c": 0.621, "antipolar_along_c": 0.62}}, "gap_eV": {"r²SCAN+rVV10": 2.79, "HSE06": 3.8}}}}, "easiest_uniform_route": {"r²SCAN+rVV10": "with the layers changing roles or by the tetragonal structure (within 2 meV)", "note": "r²SCAN+rVV10 counts the second band with the layers changing roles. The other methods have only the first bands."}, "lowest_free_path_found": {"search": "PET-MAD relaxed 14 paths, towards 3 reversed states. The one that was kept, by its r²SCAN+rVV10 top, began as the route with the layers changing roles, taken as a moving front. It has 3 high summits in PET-MAD, of which r²SCAN+rVV10 refined 2. No path began from the second, lower band with the layers changing roles, which might have led to a lower one.", "barrier_meV_per_formula_unit": {"r²SCAN+rVV10": 22.2, "r²SCAN": 19.6, "PBEsol": 23.4, "LDA": 22.0, "HSE06": 17.8}, "r²SCAN+rVV10": {"barrier_eV_per_cell": 0.71, "barrier_over_the_lowest_uniform_one": 0.65, "rows_of_oxygen_at_the_top": {"under a fifth of the way": 2, "on their way": 7, "over four fifths of the way": 7}}, "top": {"r²SCAN+rVV10": {"a_b_c_A": [5.253, 5.082, 5.088], "volume_per_cation_site_A3": 33.96, "by_element": {"Mg": {"coordination": 5.4, "bond_A": 2.12, "bader_charge_e": 1.77}, "Zr": {"coordination": 6.3, "bond_A": 2.135, "bader_charge_e": 2.69}, "W": {"coordination": 5.2, "bond_A": 1.888, "bader_charge_e": 3.15}, "O": {"coordination": 3.1, "bond_A": 2.118, "bader_charge_e": -1.34}}, "mean_anion_shifts_from_fluorite_A": {"tetragonal_along_a": 0.321, "polar_along_c": -0.11, "antipolar_along_c": 0.104}}, "gap_eV": {"r²SCAN+rVV10": 3.43, "HSE06": 4.49}}}, "changes": {"from": "ZrO2, stress-free", "the barrier to uniform reversal by the tetragonal structure, in meV per formula unit": {"r²SCAN+rVV10": -6.2, "r²SCAN": -7.9, "PBEsol": -5.7, "LDA": -4.8, "HSE06": -7.2, "methods_agree_on_the_sign": "yes"}, "the barrier to uniform reversal with the layers changing roles, in meV per formula unit": {"r²SCAN+rVV10": -23.5, "r²SCAN": -23.8, "PBEsol": -22.2, "HSE06": -22.6, "methods_agree_on_the_sign": "yes among these, but there is no value in LDA", "note": "The other case's record lists a doubt on this."}, "the barrier to uniform reversal across the cation planes, in meV per formula unit": {"r²SCAN+rVV10": -0.8, "r²SCAN": -1.4, "PBEsol": -1.3, "LDA": -0.9, "HSE06": -2.5, "methods_agree_on_the_sign": "too close to tell"}, "the barrier on the lowest free path found, in meV per formula unit": {"r²SCAN+rVV10": -20.0, "r²SCAN": -21.2, "PBEsol": -18.2, "LDA": -16.3, "HSE06": -23.1, "methods_agree_on_the_sign": "yes", "note": "The two paths lead to different reversed states, by different routes, which the methods can rank differently. The two paths differ in kind, as only one has its rows in step at its top."}, "the polarisation that reverses by the tetragonal structure, in μC/cm²": {"r²SCAN+rVV10": -0.8, "r²SCAN": -1.5, "PBEsol": -0.9, "LDA": -0.5, "methods_agree_on_the_sign": "yes"}, "the polarisation that reverses across the cation planes, in μC/cm²": {"r²SCAN+rVV10": 1.4, "r²SCAN": 2.1, "PBEsol": 1.5, "LDA": 1.1, "methods_agree_on_the_sign": "yes"}}, "r²SCAN+rVV10_structure_at_the_top_by_the_tetragonal_structure": {"cell_A": [[10.49, 0.0, 0.0], [0.0, 10.164, 0.0], [0.0, 0.0, 10.165]], "fractional_positions": {"Mg": "0.9946 0.9952 0.0257", "Zr": "0.9935 0.0035 0.5211; 0.9929 0.2385 0.2634; 0.0071 0.2382 0.7813; 0.9965 0.4922 0.0202; 0.9927 0.5066 0.5258; 0.0025 0.7548 0.2676; 0.0045 0.7473 0.7826; 0.2569 0.0065 0.2759; 0.2544 0.0033 0.7818; 0.2381 0.2416 0.0285; 0.2402 0.2438 0.5338; 0.2541 0.5025 0.7780; 0.2490 0.7524 0.0252; 0.2348 0.7537 0.5296; 0.4941 0.0070 0.0274; 0.4926 0.0040 0.5276; 0.5088 0.2491 0.2779; 0.5051 0.2482 0.7785; 0.4984 0.5047 0.0235; 0.4963 0.5060 0.5308; 0.5128 0.7549 0.2735; 0.5054 0.7480 0.7765; 0.7574 0.9983 0.2681; 0.7596 0.0026 0.7764; 0.7441 0.2427 0.0238; 0.7443 0.2440 0.5267; 0.7601 0.5022 0.2742; 0.7559 0.5008 0.7739; 0.7510 0.7501 0.0198; 0.7428 0.7476 0.5254", "W": "0.2650 0.5088 0.2801", "O": "0.1467 0.1157 0.1533; 0.1006 0.1378 0.4023; 0.1448 0.1126 0.6486; 0.1078 0.1137 0.9006; 0.0843 0.3514 0.1267; 0.1801 0.3886 0.3777; 0.0878 0.3592 0.6292; 0.1568 0.3637 0.8847; 0.1674 0.5999 0.1547; 0.1028 0.6259 0.3938; 0.1454 0.6141 0.6466; 0.1053 0.6157 0.9026; 0.1006 0.8511 0.1278; 0.1550 0.8798 0.3898; 0.0827 0.8585 0.6304; 0.1666 0.8521 0.8733; 0.3953 0.1390 0.1477; 0.3520 0.1409 0.3980; 0.3926 0.1367 0.6491; 0.3554 0.1303 0.9010; 0.3274 0.3954 0.1463; 0.4193 0.4063 0.3707; 0.3396 0.3900 0.6317; 0.4056 0.3824 0.8911; 0.4046 0.6305 0.1528; 0.3430 0.6331 0.3911; 0.3938 0.6380 0.6443; 0.3557 0.6288 0.8987; 0.3476 0.8891 0.1342; 0.4098 0.8877 0.3817; 0.3349 0.8931 0.6296; 0.4090 0.8848 0.8854; 0.6422 0.1204 0.1485; 0.6005 0.1188 0.3990; 0.6441 0.1179 0.6489; 0.6033 0.1180 0.8977; 0.5860 0.3644 0.1304; 0.6655 0.3614 0.3798; 0.5879 0.3630 0.6317; 0.6570 0.3646 0.8818; 0.6556 0.6215 0.1468; 0.5992 0.6210 0.3986; 0.6446 0.6179 0.6485; 0.6041 0.6183 0.8970; 0.5983 0.8702 0.1329; 0.6600 0.8644 0.3824; 0.5852 0.8618 0.6308; 0.6586 0.8631 0.8804; 0.8888 0.1208 0.1474; 0.8495 0.1284 0.3990; 0.8971 0.1346 0.6476; 0.8516 0.1369 0.8931; 0.8394 0.3774 0.1350; 0.9210 0.3878 0.3791; 0.8362 0.3926 0.6259; 0.9070 0.3840 0.8794; 0.9096 0.6194 0.1485; 0.8507 0.6318 0.3983; 0.8949 0.6368 0.6475; 0.8551 0.6276 0.8973; 0.8475 0.8694 0.1402; 0.9096 0.8888 0.3780; 0.8344 0.8953 0.6218; 0.9066 0.8846 0.8802"}}, "notes_on_the_results": {"doubts": ["In LDA the band with the layers changing roles settled on another way than in r²SCAN+rVV10, so its top (31.4 meV per formula unit) isn't counted as this route's barrier.", "In r²SCAN+rVV10 the band with the layers changing roles turns sharply at its highest image, which thus wasn't climbing when the band ended. So that barrier is only that image's height, and may be no saddle's."]}, "run_times": ["tighter r²SCAN+rVV10 relaxations of the phases in our DFT code, 12 runs (96 atoms): 50 to 79 s each on 8 vCPUs (AMD EPYC 9755).", "one route's r²SCAN+rVV10 relaxations and elastic bands in our DFT code, with starts and steps from PET-MAD, 5 runs (96 atoms): 442 to 1,054 s each on 8 vCPUs (AMD EPYC 9755, Intel Xeon).", "a search for paths with PET-MAD, and its r²SCAN+rVV10 saddles in our DFT code, 2 runs (96 atoms): 705 to 1,078 s each on 16 vCPUs (AMD EPYC).", "r²SCAN+rVV10 single points in our DFT code, with a search for lower electronic states and Bader charges (96 atoms): 1,786 s on 8 vCPUs (AMD EPYC 9755).", "the phases, bands and saddle relaxed again in r²SCAN, in our DFT code, with steps from PET-MAD (96 atoms): 2,949 s on 8 vCPUs (AMD EPYC 9755).", "tighter r²SCAN relaxations of the phases in our DFT code (96 atoms): 192 s on 8 vCPUs (AMD EPYC 9755).", "r²SCAN single points in our DFT code, with a search for lower electronic states (96 atoms): 694 s on 8 vCPUs (AMD EPYC 9755).", "the phases, bands and saddle relaxed again in PBEsol, in our DFT code, with steps from PET-MAD (96 atoms): 1,401 s on 8 vCPUs (AMD EPYC 9755).", "tighter PBEsol relaxations of the phases in our DFT code (96 atoms): 176 s on 8 vCPUs (AMD EPYC 9755).", "PBEsol single points in our DFT code, with a search for lower electronic states (96 atoms): 168 s on 8 vCPUs (AMD EPYC 9755).", "the phases, bands and saddle relaxed again in LDA, in our DFT code, with steps from PET-MAD (96 atoms): 2,932 s on 8 vCPUs (AMD EPYC 9755).", "tighter LDA relaxations of the phases in our DFT code (96 atoms): 164 s on 8 vCPUs (AMD EPYC 9755).", "LDA single points in our DFT code, with a search for lower electronic states (96 atoms): 199 s on 8 vCPUs (AMD EPYC 9755).", "HSE06 single points in our DFT code, with a search for lower electronic states, 2 runs (96 atoms): 61 to 65 s each on one H100.", "r²SCAN+rVV10 single points in our DFT code, with a search for lower electronic states and Berry phases (96 atoms): 1,989 s on 8 vCPUs (Intel Xeon).", "r²SCAN single points in our DFT code, with a search for lower electronic states and Berry phases (96 atoms): 1,955 s on 8 vCPUs (AMD EPYC 9755).", "PBEsol single points in our DFT code, with a search for lower electronic states and Berry phases (96 atoms): 565 s on 8 vCPUs (AMD EPYC 9755).", "LDA single points in our DFT code, with a search for lower electronic states and Berry phases (96 atoms): 503 s on 8 vCPUs (AMD EPYC 9755).", "r²SCAN+rVV10 single points in our DFT code, with a search for lower electronic states, 3 runs (96 atoms): 165 to 210 s each on 8 vCPUs (AMD EPYC 9755)."]}